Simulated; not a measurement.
{"formula": "MnCoIrAl", "space_group": "F-43m", "property": "magnetic ground state among collinear orders", "method": {"name": "r²SCAN", "program": "dft", "known_error": "On metals of V to Ni other than oxides and halides in our tests, it told rightly whether a magnet has a net moment or is an antiferromagnet in 82 of 96, made strong magnets' net moments 14% too large on average, and gave moments to 13 of 22 that have no magnetic order. Its competing phases and elements may have used any of our builds. Put on one zero, their energies agreed within 0.13 meV per atom in nine of ten, but about one magnetic run in fifty ended in another state."}, "notes": ["The moments are spins alone, and a site's is that within a sphere whose radius is about 0.4 of its atom's shortest bond.", "The values with spin–orbit coupling rest on a further run, with no atom moved and the spins started along c. All the others leave it out.", "r²SCAN puts the magnetic metals Cr, Fe and Co too low in energy beside many of their compounds, so one that has been made can seem unstable, most of all where that element is among its competing phases.", "Plain r²SCAN's moments in the antiferromagnetic metals that we tested were about right where the measured ones are large, but 1 to 2 μB too high where those are about 2 μB or less. Plain r²SCAN also gives moments, small or large, to many metals that have no magnetic order."], "caution": "Some of these results are doubtful; see the notes after them.", "structure": {"cell": {"a": 5.926}, "sites": [["Mn", "4a", 0, 0, 0], ["Co", "4c", 0.25, 0.25, 0.25], ["Ir", "4d", 0.75, 0.75, 0.75], ["Al", "4b", 0.5, 0.5, 0.5]], "relaxed_in": "r²SCAN", "starting_structure": "a calculated one from the Open Quantum Materials Database"}, "values": {"magnetic_order": "antiferromagnetic", "kind_of_order_is_decided_in_this_method": true, "net_moment_μB_per_formula_unit": 0.0, "site_moments_μB": {"Mn": [3.55, -3.55], "Co": [1.46, -1.46], "Ir": [0.12, -0.12]}, "with_spin_orbit": {"sizes_of_spin_moments_μB": {"Mn": 3.54, "Co": 1.45}}, "without_it_on_the_same_k_points": {"sizes_of_spin_moments_μB": {"Mn": 3.55, "Co": 1.45}}, "list_of_orders": [{"order": "the ground state's order (spins opposed in 1/4 of the Co–Mn pairs at 2.55 Å and half of the Co–Co pairs at 4.16 Å)", "energy_meV_per_magnetic_atom": -15.6}, {"order": "parallel spins", "energy_meV_per_magnetic_atom": 0}, {"order": "spins opposed in half of the Co–Mn pairs at 2.55 Å and none of the Co–Co pairs at 4.16 Å", "energy_meV_per_magnetic_atom": 82}]}, "ground_state": {"method": "r²SCAN", "program": "dft", "energy_above_hull_meV_per_atom": 21}, "notes_on_the_results": {"notes": ["By their coarse meshes of k-points, the list's energies can be several meV off.", "Spins are opposed in 1/4 of the Co–Mn pairs at 2.57 Å.", "This is the lowest state found from seven collinear starts. The list's distances and energies, per Mn or Co atom, are from rougher runs with fewer k-points, on the structure relaxed from parallel spins. With the two compared states relaxed and with the full k-points, this state lies 34 meV per Mn or Co atom below parallel spins. The list leaves out further states, from +86 up.", "In its magnetic order, a distortion strains the crystal by up to 0.4% and shifts atoms by up to 0.04 Å, which is averaged out in the structure that is given."]}}